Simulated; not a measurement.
{"material": "amorphous Hf₅₅Al₄₀Zr₅ oxide", "family": "amorphous high-κ oxides", "design": {"base": "Hf", "second": "Zr", "second_percent": 5, "third": "Al", "third_percent": 40, "fourth": null, "fourth_percent": 0, "nitrogen": 0}, "nominal_atomic_percent": {"Al": 14.29, "Hf": 19.64, "O": 64.29, "Zr": 1.79}, "method": "One cell of this glass, which learned potentials quenched from the melt and DFT then relaxed. One cell's values scatter about the glass's. Springs kept the hot anions from pairing. So fast a quench leaves more disorder than a real glass has, and the composition may really crystallise or unmix. VASP then calculated the cells in r²SCAN+rVV10 at one k-point, without spin. A cell counts as relaxed if no force is over 0.15 eV/Å. A learned potential proposes how the ions follow a strain or a field, and directions in which it slides are pinned. That can leave one cell's modulus a fifth too high. The moduli are Voigt's averages, an upper bound. Neighbours are counted within 1.32 times the cation's usual distance to its three nearest anions, and their means are over the cations. The mean bond length averages each kind of bond's median. The formation energy is from the elements' crystals and molecules, whose runs had their own cutoff and k-meshes, with no correction. The electrons' responses are plain r²SCAN's. The spectrum is of independent electrons on a finer mesh, with the empty bands raised by HSE06's shift. Tauc's line is fitted where α is 30,000 to 200,000 per cm, and no gap is given where it ends well below the cells' lowest transitions. The index is at 633 nm, from ε∞ in a finite field, with that spectrum's dispersion.", "check_against_measurements": {"summary": "Against measurements on dense films and bulk glasses of oxides and oxynitrides, this method's mean error, and its root-mean-square error in a change, were: density 1% low and 5% (45 cases); Young's modulus 18% low and 21% (29 cases); index 1% high and 3% (34 cases); dielectric constant κ 3% low and 37% (76 cases); Tauc gap 13% low and 23% (31 cases, and 1 with no value). Over amorphous materials of all sorts, they were 1% high and 2% for 50 bond lengths, and 1% high and 13% for 53 coordination numbers. No formation energy or thermal conductivity was compared.", "properties": {"density": {"bar": "met", "least_change_taken_as_resolved": "12%"}, "Young's modulus": {"bar": "missed, with an error in a change of 21% (23% among films), against a bar of 11% and 64% for predicting no change", "least_change_taken_as_resolved": "26%"}, "refractive index": {"bar": "missed, with an error in a change of 4.1% among films, against a bar of 3.5% and 19% for predicting no change", "least_change_taken_as_resolved": "7%"}, "dielectric constant κ": {"bar": "missed, with an error in a change of 37% (45% among films), against a bar of 15% and 90% for predicting no change", "least_change_taken_as_resolved": "57%"}, "Tauc gap": {"bar": "missed, with an error in a change of 23%, against a bar of 9% and 39% for predicting no change", "least_change_taken_as_resolved": "26%"}, "mean bond length": {"bar": "missed, with an error in a change of 2.7% among films, against a bar of 2% and 22% for predicting no change", "least_change_taken_as_resolved": "4%"}, "mean coordination number": {"bar": "missed, with an error in a change of 13% (15% among films), against a bar of 10% and 69% for predicting no change", "least_change_taken_as_resolved": "17%"}}}, "atoms_in_the_cell": {"Al": 14, "Hf": 20, "O": 63, "Zr": 1}, "density_g_per_cm3": 7.146, "youngs_modulus_gpa": 121.796, "mean_coordination": 5.486, "mean_bond_length_angstrom": 2.004, "formation_energy_ev_per_atom": -3.543, "static_dielectric_constant": 13.446, "refractive_index": 1.939, "tauc_gap_ev": 5.797, "bulk_modulus_gpa": 115.247, "shear_modulus_gpa": 46.0, "electronic_dielectric_constant": 3.667, "hse06_gap_between_levels_at_gamma_ev": 5.349, "failures": [], "structure_from_the_learned_potential": {"cubic_cell_side_angstrom": 10.58, "positions_angstrom": {"Al": [[4.753, 2.308, 10.062], [8.357, 9.653, 5.891], [0.007, 0.696, 2.209], [0.917, 6.066, 7.579], [2.319, 8.581, 6.695], [4.78, 7.943, 0.07], [2.033, 0.309, 8.748], [8.212, 2.213, 5.484], [3.418, 5.701, 5.351], [7.976, 2.335, 2.844], [3.595, 9.023, 2.747], [0.935, 3.601, 1.393], [6.025, 0.061, 3.792], [1.464, 6.105, 2.834]], "Hf": [[5.146, 2.372, 5.728], [5.04, 10.342, 8.262], [6.936, 5.406, 1.163], [6.776, 7.41, 8.476], [0.642, 9.056, 3.929], [10.354, 1.727, 7.436], [3.979, 3.844, 2.646], [7.326, 9.191, 0.999], [8.158, 1.942, 10.543], [9.858, 5.921, 10.496], [8.753, 7.024, 3.571], [1.584, 8.288, 0.679], [5.506, 8.06, 5.352], [2.527, 3.47, 7.371], [3.564, 5.24, 10.098], [10.537, 4.158, 4.862], [8.319, 4.389, 7.961], [6.82, 5.156, 5.055], [2.889, 0.701, 1.041], [2.392, 1.122, 4.715]], "O": [[0.44, 0.602, 3.91], [7.069, 1.563, 4.187], [0.59, 4.416, 2.968], [8.212, 7.729, 9.869], [1.984, 9.65, 5.323], [0.38, 9.552, 1.908], [1.664, 10.18, 10.319], [8.565, 10.436, 10.212], [8.426, 8.64, 2.455], [3.088, 9.741, 7.827], [3.354, 1.75, 6.532], [4.061, 3.547, 9.027], [3.139, 7.204, 10.488], [5.543, 8.575, 7.307], [6.402, 10.571, 2.042], [3.787, 9.277, 1.017], [9.025, 5.41, 5.056], [3.773, 0.863, 9.575], [5.268, 6.517, 9.47], [4.002, 4.203, 6.234], [2.685, 2.667, 3.552], [5.437, 3.69, 4.04], [7.856, 4.944, 9.88], [0.332, 10.436, 8.035], [8.275, 8.814, 7.484], [7.296, 7.253, 5.012], [0.199, 7.8, 9.873], [10.282, 4.011, 0.264], [9.008, 1.314, 1.812], [2.099, 5.193, 8.617], [4.976, 8.979, 3.693], [9.514, 8.844, 4.868], [7.207, 5.493, 3.144], [7.418, 3.269, 1.454], [4.988, 4.83, 1.048], [4.567, 0.91, 4.485], [8.815, 6.223, 1.546], [9.097, 2.913, 4.071], [0.882, 6.413, 1.174], [2.273, 7.891, 2.749], [6.793, 9.754, 5.145], [5.834, 9.157, 9.764], [2.519, 4.308, 1.021], [1.504, 2.046, 8.531], [1.149, 1.794, 1.372], [7.013, 3.381, 6.242], [9.933, 5.536, 8.276], [6.364, 1.751, 9.832], [1.057, 2.469, 5.922], [4.209, 2.21, 1.179], [2.955, 5.427, 3.626], [8.905, 0.767, 6.265], [6.112, 7.48, 1.199], [0.937, 7.753, 7.309], [0.229, 6.969, 3.791], [2.772, 10.568, 2.906], [9.436, 3.34, 6.54], [5.116, 6.126, 4.957], [9.003, 2.483, 8.817], [5.874, 1.063, 7.125], [3.38, 7.396, 5.97], [7.089, 5.824, 7.26], [1.482, 5.086, 6.135]], "Zr": [[9.59, 9.134, 8.962]]}}, "structure_relaxed_by_dft": {"cubic_cell_side_angstrom": 10.545, "positions_angstrom": {"Al": [[4.752, 2.302, 10.035], [8.336, 9.615, 5.866], [10.536, 0.683, 2.214], [0.904, 6.058, 7.556], [2.316, 8.565, 6.696], [4.769, 7.922, 0.074], [2.042, 0.321, 8.724], [8.187, 2.204, 5.473], [3.405, 5.687, 5.335], [7.912, 2.333, 2.836], [3.581, 8.981, 2.73], [0.917, 3.57, 1.376], [5.995, 0.055, 3.777], [1.455, 6.065, 2.811]], "Hf": [[5.138, 2.354, 5.705], [5.049, 10.332, 8.252], [6.913, 5.409, 1.151], [6.764, 7.395, 8.442], [0.658, 9.013, 3.917], [10.325, 1.725, 7.413], [3.965, 3.834, 2.639], [7.314, 9.179, 0.99], [8.144, 1.944, 10.511], [9.82, 5.899, 10.446], [8.721, 6.999, 3.566], [1.571, 8.261, 0.674], [5.479, 8.04, 5.336], [2.529, 3.471, 7.356], [3.56, 5.23, 10.068], [10.497, 4.153, 4.847], [8.274, 4.368, 7.918], [6.782, 5.141, 5.038], [2.883, 0.704, 1.049], [2.378, 1.113, 4.712]], "O": [[0.428, 0.592, 3.911], [7.021, 1.564, 4.198], [0.576, 4.387, 2.944], [8.203, 7.693, 9.838], [1.996, 9.617, 5.315], [0.361, 9.506, 1.905], [1.656, 10.146, 10.286], [8.566, 10.402, 10.185], [8.39, 8.623, 2.46], [3.095, 9.712, 7.817], [3.355, 1.739, 6.531], [4.066, 3.54, 8.994], [3.133, 7.187, 10.448], [5.534, 8.57, 7.29], [6.383, 0.022, 2.028], [3.786, 9.255, 1.007], [8.986, 5.396, 5.063], [3.752, 0.873, 9.55], [5.264, 6.491, 9.452], [4.004, 4.194, 6.211], [2.673, 2.641, 3.524], [5.427, 3.671, 4.023], [7.815, 4.923, 9.838], [0.355, 10.402, 7.994], [8.252, 8.782, 7.455], [7.263, 7.227, 4.998], [0.212, 7.753, 9.824], [10.207, 3.963, 0.258], [8.965, 1.316, 1.816], [2.082, 5.191, 8.6], [4.958, 8.961, 3.676], [9.492, 8.792, 4.854], [7.193, 5.477, 3.13], [7.363, 3.259, 1.437], [4.961, 4.829, 1.059], [4.536, 0.899, 4.462], [8.785, 6.219, 1.53], [9.049, 2.913, 4.052], [0.878, 6.375, 1.154], [2.265, 7.843, 2.735], [6.775, 9.718, 5.119], [5.838, 9.13, 9.743], [2.498, 4.286, 1.012], [1.507, 2.051, 8.515], [1.134, 1.772, 1.367], [6.994, 3.373, 6.24], [9.889, 5.524, 8.239], [6.346, 1.702, 9.781], [1.064, 2.47, 5.904], [4.208, 2.209, 1.18], [2.933, 5.399, 3.615], [8.89, 0.755, 6.237], [6.091, 7.464, 1.208], [0.913, 7.748, 7.282], [0.232, 6.922, 3.781], [2.728, 10.503, 2.901], [9.414, 3.33, 6.511], [5.083, 6.12, 4.894], [8.96, 2.469, 8.769], [5.894, 1.048, 7.077], [3.374, 7.368, 5.983], [7.04, 5.81, 7.227], [1.481, 5.081, 6.118]], "Zr": [[9.586, 9.096, 8.915]]}}, "run_times": ["melt and quench on the learned potential PET-MAD-S 1.6 (with VASP's single points, to correct its pressure), 6 runs (98 to 101 atoms): 6,598 to 7,350 s each on 4 vCPUs (AMD EPYC).", "r²SCAN+rVV10 relaxation in VASP, 6 runs (98 to 101 atoms): 212 to 1,112 s each on 16 vCPUs (AMD EPYC, Intel Xeon).", "r²SCAN response to a field in VASP, 4 runs (98 to 101 atoms): 732 to 1,184 s each on 16 vCPUs (AMD EPYC, Intel Xeon).", "r²SCAN+rVV10 force constants in VASP, 4 runs (98 to 101 atoms): 589 to 832 s each on 16 vCPUs (AMD EPYC, Intel Xeon).", "r²SCAN+rVV10 elastic constants in VASP, 6 runs (98 to 101 atoms): 759 to 1,332 s each on 16 vCPUs (AMD EPYC, Intel Xeon).", "HSE06 levels in VASP, 4 runs (98 to 101 atoms): 172 to 254 s each on 16 vCPUs (AMD EPYC, Intel Xeon).", "r²SCAN optical spectrum in VASP, 4 runs (98 to 101 atoms): 576 to 1,096 s each on 16 vCPUs (AMD EPYC, Intel Xeon)."]}